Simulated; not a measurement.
{"formula": "SrPdRuO6", "space_group": "P312", "property": "band gap", "method": {"name": "HSE06, without phonons or spin–orbit coupling", "program": "dft", "known_error": "In our one test on a magnet of a 4d or 5d metal HSE06's gap was about 2 eV wider than the measured one, and in 44 magnetic insulators of 3d metals it missed by 0.7 eV on average."}, "notes": ["The remaining notes are on the crystal's structure and ground state.", "Without a U, r²SCAN can turn an insulating oxide or halide with moments into a metal.", "r²SCAN can give a metal moments that are too large, or that the real one lacks, and can choose the wrong order."], "caution": "Some of these results are doubtful; see the notes after them.", "structure": {"cell": {"a": 5.193, "c": 5.308}, "sites": [["Sr", "1a", 0, 0, 0], ["Pd", "1d", "1/3", "2/3", 0.5], ["Ru", "1f", "2/3", "1/3", 0.5], ["O", "6l", 0.3824, 0.0092, 0.7015]], "relaxed_in": "r²SCAN", "starting_structure": "a calculated one from the Alexandria database"}, "values": {"band_gap_eV": 0.81, "gap_type": "direct", "valence_top_at": "M", "conduction_bottom_at": "M", "least_direct_gap_eV": 0.81}, "ground_state": {"method": "r²SCAN", "program": "dft", "energy_above_hull_meV_per_atom": 42, "band_gap_eV": 0.0, "magnetic_order": "ferromagnetic"}, "notes_on_the_results": {"notes": ["Both edges belong to the majority spin.", "HSE06 can hold up moments and open a false gap in a compound of a 4d or 5d metal that is really a metal, as many ruthenates and molybdates are.", "The structure was relaxed as a metal's, since r²SCAN leaves it no gap.", "The remaining notes are on the crystal's structure and ground state.", "A distortion to a lower symmetry strains the crystal by up to 0.9% and shifts atoms by up to 0.03 Å, which is averaged out in the structure that is given.", "The ground state leaves out spin–orbit coupling, which is strong on Ru, and can change or remove the moments, and with them the order and any gap."]}, "run_times": {"this_property": ["HSE06 single point with band energies, 2 runs (9 atoms, 135 k-points, spin-polarised): 77 s (bands at 13 k-points) and 79 s (bands at 5 k-points) on 16 vCPUs (AMD EPYC).", "PBEsol+U single point, 6 runs (9 atoms, 3×3×3 k-mesh, spin-polarised): 7 to 11 s each on 4 vCPUs (AMD EPYC), summing to 54 s.", "PBEsol+U search for the lowest filling of the orbitals (9 atoms, 3×3×3 k-mesh, spin-polarised, light settings): 22 s on 4 vCPUs (AMD EPYC).", "HSE06 single point with band energies (9 atoms, 135 k-points, bands at 13 k-points, spin-polarised): 4.8 min on 16 vCPUs (AMD EPYC).", "Together these used 2.1 vCPU-hours."]}}